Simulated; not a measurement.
{"material": "amorphous Ta₀.₉Ge₀.₁O₂.₄₅ on GaN", "family": "amorphous insulators on GaN and silicon carbide", "design": {"channel": "GaN", "host": "Ta", "guest": "Ge", "share": 0.1, "nitrogen": 0}, "what": "one cell of amorphous Ta₀.₉Ge₀.₁O₂.₄₅", "formula": "Ta26Ge3O71", "method": "Quenched from the melt with the learned potential PET-MAD, which also gave the vibrations, and relaxed with its cell in r²SCAN (our DFT code). The gap with vibrations is from one snapshot, so its difference from the gap at rest is noisy. A gap is at Γ. It passes over one filled level for every 20 anions, and up to as many empty ones that are spread over fewer than ten atoms. The optical permittivity is from r²SCAN in VASP.", "check_against_measurements": {"summary": "Barriers for holes were compared with 18 photoemission values from three groups, mostly of simple oxides on GaN. A change of insulator within one group's values was 0.63 eV off, against 1.03 eV for predicting no change, but among the metal oxides alone it was hardly better than predicting no change. Barriers for electrons failed the same check (1.6 eV off, no better than no change), and oxynitrides, the interface's own dipole and the other properties are unchecked.", "properties": {"barrier for holes": {"bar": "missed, with an error in a change of 0.63 eV, where 0.5 was allowed and predicting no change gives 1.03", "least_change_taken_as_resolved": "0.65 eV"}}, "failed": {"barrier for electrons": "an error in a change of 1.63 eV, against a bar of 0.50 and 1.60 for predicting no change"}}, "known_limit": "Against 12 measured cases on GaN and SiC, ten of this method's conduction edges were within about 0.8 eV, as often high as low. MgO's was about 3 eV too low, and that of an oxide of Al and Ti 1.5 eV too high. So a change in the barrier for electrons between insulators was no better than predicting none.", "caveats": ["By our own rule, a cell is partly crystallised if its cations' strongest Bragg peak is over half a perfect crystal's. Glassy ones have 0.15 to 0.4 of it, and some lie between.", "The hybrid's gaps of these glasses can miss those of real films by about 2 eV either way. Silica's is 9.9 eV against a measured 8.9 (Afanas'ev and Stesmans, 2000), and MgO's barriers on GaN are 2.3 eV for holes and 0.1 for electrons, against a measured 1.2 and 2.8 (Supardan and colleagues, 2019)."], "quench_ps": 14.4, "partly_crystallised": false, "density_g_cm3": 6.064, "optical_permittivity_zz": 3.473, "gap_ev": {"r2scan": 4.091, "hse06": 5.159, "dielectric_dependent_pbe0": 6.283, "dielectric_dependent_pbe0_with_vibrations": 6.144}, "cations": {"Ge": {"anions_around": 4.0, "median_bond_angstrom": 1.75}, "Ta": {"anions_around": 5.462, "median_bond_angstrom": 1.955}}, "largest_force_left_ev_angstrom": 0.012, "structure_from_learned_potential": {"lattice_angstrom": [[11.928, 0.0, 0.0], [0.0, 11.928, 0.0], [0.0, 0.0, 11.928]], "sites_fractional": [["O", 0.5883, 0.3642, 0.7966], ["Ta", 0.0549, 0.1906, 0.3023], ["Ta", 0.0533, 0.4156, 0.4913], ["Ta", 0.579, 0.4163, 0.3153], ["O", 0.559, 0.6914, 0.5944], ["O", 0.1486, 0.8169, 0.5701], ["O", 0.1899, 0.4112, 0.4017], ["Ta", 0.2214, 0.817, 0.7282], ["Ta", 0.5971, 0.6984, 0.9315], ["O", 0.2907, 0.7562, 0.1318], ["O", 0.199, 0.9329, 0.0229], ["O", 0.1784, 0.7089, 0.3521], ["Ta", 0.2269, 0.2858, 0.6945], ["Ta", 0.0007, 0.5658, 0.037], ["O", 0.4614, 0.479, 0.6432], ["O", 0.0838, 0.109, 0.9949], ["O", 0.4016, 0.9889, 0.9102], ["O", 0.2635, 0.2683, 0.0078], ["Ta", 0.6517, 0.238, 0.702], ["O", 0.3052, 0.3941, 0.772], ["Ta", 0.461, 0.4489, 0.8095], ["Ge", 0.8175, 0.2118, 0.0704], ["O", 0.6281, 0.2791, 0.3625], ["O", 0.8079, 0.0855, 0.0064], ["O", 0.8047, 0.9422, 0.1911], ["O", 0.9789, 0.675, 0.9241], ["O", 0.6189, 0.9786, 0.0341], ["O", 0.6383, 0.7682, 0.7999], ["O", 0.8827, 0.5475, 0.14], ["Ta", 0.5602, 0.1277, 0.3963], ["O", 0.4817, 0.774, 0.9971], ["O", 0.8158, 0.9119, 0.8705], ["Ta", 0.9171, 0.3564, 0.8462], ["O", 0.7974, 0.2748, 0.7968], ["O", 0.0829, 0.441, 0.0001], ["O", 0.0867, 0.2683, 0.1647], ["O", 0.5302, 0.965, 0.698], ["Ta", 0.0599, 0.9708, 0.0851], ["O", 0.2699, 0.6798, 0.6668], ["O", 0.7189, 0.569, 0.7348], ["O", 0.0933, 0.6417, 0.1374], ["O", 0.5964, 0.5399, 0.419], ["Ta", 0.7993, 0.4876, 0.6212], ["O", 0.4048, 0.9574, 0.1298], ["O", 0.5026, 0.3999, 0.1779], ["O", 0.996, 0.3135, 0.3775], ["Ta", 0.4094, 0.0482, 0.7716], ["O", 0.4158, 0.1787, 0.3868], ["O", 0.9038, 0.4607, 0.4998], ["Ge", 0.519, 0.0437, 0.1179], ["O", 0.5838, 0.0747, 0.2453], ["O", 0.9561, 0.0863, 0.3889], ["O", 0.7058, 0.3619, 0.6054], ["O", 0.5152, 0.17, 0.7692], ["O", 0.7184, 0.7734, 0.0159], ["O", 0.0717, 0.8578, 0.7873], ["O", 0.3005, 0.2847, 0.5608], ["O", 0.8641, 0.4743, 0.9468], ["O", 0.1922, 0.1792, 0.3667], ["Ta", 0.7686, 0.9266, 0.0273], ["O", 0.8648, 0.7451, 0.7268], ["O", 0.7263, 0.0957, 0.6958], ["O", 0.2825, 0.793, 0.8745], ["O", 0.2785, 0.1503, 0.7535], ["O", 0.312, 0.938, 0.6946], ["Ta", 0.1072, 0.2627, 0.006], ["Ta", 0.6407, 0.9993, 0.5957], ["Ta", 0.4013, 0.3097, 0.0862], ["O", 0.9307, 0.2763, 0.0028], ["O", 0.4818, 0.1781, 0.0667], ["Ta", 0.484, 0.5759, 0.5248], ["O", 0.3557, 0.6428, 0.4681], ["O", 0.1028, 0.5665, 0.5334], ["Ta", 0.9352, 0.8094, 0.8466], ["O", 0.9982, 0.0712, 0.1923], ["Ta", 0.3096, 0.3071, 0.3842], ["O", 0.0953, 0.8714, 0.2079], ["O", 0.8159, 0.1943, 0.2189], ["Ta", 0.7505, 0.4738, 0.0805], ["O", 0.723, 0.8667, 0.5899], ["O", 0.4291, 0.4053, 0.9633], ["Ta", 0.3392, 0.8573, 0.0164], ["O", 0.9213, 0.4565, 0.7237], ["O", 0.4302, 0.4134, 0.3993], ["O", 0.9503, 0.8825, 0.0173], ["O", 0.3157, 0.3106, 0.2235], ["O", 0.7758, 0.6273, 0.544], ["O", 0.646, 0.5617, 0.0118], ["Ta", 0.2023, 0.6844, 0.5095], ["O", 0.7303, 0.0593, 0.4169], ["O", 0.719, 0.3199, 0.0524], ["O", 0.5925, 0.1739, 0.56], ["Ta", 0.8311, 0.0578, 0.2987], ["Ta", 0.7114, 0.7182, 0.6588], ["Ge", 0.1682, 0.7453, 0.2122], ["O", 0.4964, 0.5937, 0.8491], ["O", 0.0687, 0.2913, 0.8363], ["O", 0.5363, 0.989, 0.4713], ["O", 0.7047, 0.4707, 0.2311], ["O", 0.0881, 0.3254, 0.6136]]}, "structure_after_r2scan": {"lattice_angstrom": [[11.81, -0.244, 0.248], [-0.244, 12.474, -0.268], [0.248, -0.268, 11.278]], "sites_fractional": [["O", 0.5897, 0.3674, 0.7864], ["Ta", 0.048, 0.1889, 0.3239], ["Ta", 0.0414, 0.4248, 0.5296], ["Ta", 0.6018, 0.3769, 0.3228], ["O", 0.5757, 0.6737, 0.5612], ["O", 0.1646, 0.8101, 0.5554], ["O", 0.1865, 0.4177, 0.4363], ["Ta", 0.2311, 0.8361, 0.7164], ["Ta", 0.6025, 0.7104, 0.9372], ["O", 0.281, 0.754, 0.1304], ["O", 0.1935, 0.9355, 0.0575], ["O", 0.1757, 0.6763, 0.3457], ["Ta", 0.2299, 0.2835, 0.732], ["Ta", 0.9996, 0.5678, 0.9943], ["O", 0.4494, 0.4912, 0.6596], ["O", 0.0499, 0.0861, 0.0237], ["O", 0.3967, 0.9917, 0.9277], ["O", 0.2415, 0.2514, 0.0244], ["Ta", 0.6713, 0.2393, 0.7121], ["O", 0.3068, 0.3952, 0.805], ["Ta", 0.4663, 0.4478, 0.8264], ["Ge", 0.8017, 0.2347, 0.0205], ["O", 0.6582, 0.2471, 0.3666], ["O", 0.8016, 0.1079, 0.9571], ["O", 0.8017, 0.9987, 0.1739], ["O", 0.9756, 0.6955, 0.9225], ["O", 0.6153, 0.0005, 0.0264], ["O", 0.6398, 0.7468, 0.7869], ["O", 0.8914, 0.5417, 0.1222], ["Ta", 0.5357, 0.1289, 0.433], ["O", 0.4768, 0.7841, 0.9898], ["O", 0.8217, 0.9256, 0.8415], ["Ta", 0.9564, 0.3672, 0.8099], ["O", 0.823, 0.2776, 0.7906], ["O", 0.0724, 0.463, 0.8984], ["O", 0.0514, 0.2639, 0.1855], ["O", 0.5454, 0.9672, 0.7186], ["Ta", 0.0524, 0.9461, 0.1237], ["O", 0.2907, 0.7026, 0.664], ["O", 0.7202, 0.5612, 0.6962], ["O", 0.1103, 0.6051, 0.1062], ["O", 0.6399, 0.4815, 0.4623], ["Ta", 0.7824, 0.4823, 0.5657], ["O", 0.4069, 0.945, 0.1534], ["O", 0.5193, 0.3329, 0.194], ["O", 0.0123, 0.2855, 0.4553], ["Ta", 0.4288, 0.0571, 0.7902], ["O", 0.4138, 0.2005, 0.3851], ["O", 0.9129, 0.4671, 0.4537], ["Ge", 0.5086, 0.0435, 0.126], ["O", 0.5823, 0.0787, 0.2563], ["O", 0.8947, 0.1321, 0.3601], ["O", 0.7307, 0.3376, 0.5957], ["O", 0.5489, 0.1638, 0.8116], ["O", 0.7134, 0.8089, 0.0085], ["O", 0.075, 0.8709, 0.7757], ["O", 0.2892, 0.292, 0.5776], ["O", 0.8645, 0.4788, 0.9124], ["O", 0.1982, 0.1966, 0.3727], ["Ta", 0.7683, 0.9589, 0.0037], ["O", 0.8692, 0.7446, 0.7173], ["O", 0.7322, 0.0986, 0.6718], ["O", 0.2708, 0.81, 0.8763], ["O", 0.3105, 0.1637, 0.7712], ["O", 0.3229, 0.9566, 0.6957], ["Ta", 0.085, 0.226, 0.0156], ["Ta", 0.6494, 0.9867, 0.5907], ["Ta", 0.3873, 0.295, 0.0981], ["O", 0.9372, 0.2994, 0.991], ["O", 0.4448, 0.1578, 0.08], ["Ta", 0.4895, 0.5514, 0.5201], ["O", 0.3625, 0.6136, 0.462], ["O", 0.1046, 0.5732, 0.5658], ["Ta", 0.9368, 0.8228, 0.8396], ["O", 0.0629, 0.0416, 0.256], ["Ta", 0.3007, 0.318, 0.4024], ["O", 0.0574, 0.813, 0.1995], ["O", 0.7884, 0.2206, 0.1745], ["Ta", 0.7552, 0.4811, 0.0608], ["O", 0.7227, 0.8587, 0.5774], ["O", 0.4361, 0.3912, 0.9843], ["Ta", 0.337, 0.8585, 0.0238], ["O", 0.9163, 0.4481, 0.6722], ["O", 0.4512, 0.4162, 0.4057], ["O", 0.9343, 0.897, 0.015], ["O", 0.3039, 0.3453, 0.2334], ["O", 0.7993, 0.6352, 0.5076], ["O", 0.6696, 0.5917, 0.0214], ["Ta", 0.2136, 0.6716, 0.5106], ["O", 0.6982, 0.0569, 0.4369], ["O", 0.7083, 0.3383, 0.0064], ["O", 0.5623, 0.196, 0.5829], ["Ta", 0.7612, 0.11, 0.284], ["Ta", 0.7271, 0.7104, 0.631], ["Ge", 0.1555, 0.711, 0.2027], ["O", 0.5027, 0.5835, 0.8814], ["O", 0.0868, 0.2505, 0.8421], ["O", 0.5058, 0.9954, 0.4981], ["O", 0.7024, 0.4565, 0.2232], ["O", 0.0864, 0.3541, 0.6753]]}, "run_times": ["r²SCAN and HSE06 on the channel's crystal in our DFT code (4 atoms): 11 s on 16 vCPUs (Intel Xeon).", "melt, quench and vibrations of the glass with PET-MAD, 6 runs (100 atoms): 2,168 to 2,248 s each on 4 vCPUs (AMD EPYC).", "r²SCAN relaxation of the glass in our DFT code, 6 runs (100 atoms): 132 to 803 s each on 16 vCPUs (AMD EPYC, Intel Xeon).", "levels of the glass in our DFT code, once with HSE06 and twice with dielectric-dependent PBE0, 6 runs (100 atoms): 270 to 568 s each on 16 vCPUs (AMD EPYC, Intel Xeon).", "melt and quench of the insulator on the channel with PET-MAD, 10 runs (284 atoms): 1,130 to 1,879 s each on 16 vCPUs (AMD EPYC).", "r²SCAN relaxation of the stack in our DFT code, 10 runs (374 atoms): 393 to 1,088 s each on 16 vCPUs (AMD EPYC, Intel Xeon)."]}